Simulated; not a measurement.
{"formula": "Sr2CuO2Cl", "space_group": "R-3m", "property": "lattice thermal conductivity", "of": {"temperature_K": 600}, "method": {"name": "the phonons' Boltzmann equation with three-phonon, four-phonon and isotope scattering, and wave-like tunnelling between branches, on forces from r²SCAN", "program": "The DFT code, phono3py 4.13 and FourPhonon 1.3, with our own scripts for the force constants", "known_error": "In our tests near 300 K, some in PBEsol, crystals that were too anharmonic for this method or had imaginary modes came out at 0.3 to 4 times the measured value."}, "notes": ["Wavevectors q are in the reciprocal axes of the conventional cell.", "The remaining notes are on the crystal's structure and ground state.", "r²SCAN puts Cu's and Ag's filled d levels too high, so such a compound's gap is typically 0.8 to 1.5 eV too narrow, and can close."], "caution": "Some of these results are doubtful; see the notes after them.", "values": {"conductivity_W_per_m_K": null}, "structure": {"cell": {"a": 4.012, "c": 27.456}, "sites": [["Sr", "6c", 0, 0, 0.2441], ["Cu", "3a", 0, 0, 0], ["O", "6c", 0, 0, 0.0653], ["Cl", "3b", 0, 0, 0.5]], "relaxed_in": "r²SCAN", "starting_structure": "a measured one from the Crystallography Open Database"}, "ground_state": {"method": "r²SCAN", "program": "dft", "energy_above_hull_meV_per_atom": 0, "magnetic_order": "none"}, "notes_on_the_results": {"notes": ["The conductivity isn't settled, since in displacements as large as thermal motion's at 600 K the cubic forces are 30.2% of the harmonic ones, and we trust force constants of the lattice at rest only up to 30%. Its phonons' widths are on average 4.6% of their frequencies. The fitted force constants give no imaginary phonon.", "The solution itself came to 2.13 W/(m K), as a mean over directions. That and the figures below may be far off, and count as no values. In our tests, crystals that were too anharmonic mostly came out at 0.4 to 0.9 times their measured conductivities, but CuI at 4 times. The force constants were fitted to the forces in 124 randomly displaced supercells, with Born charges found by perturbation theory with r²SCAN.", "By direction, the solution came to 2.24 W/(m K) in the plane of a and b, and 1.90 along c.", "The heat capacity is 1.88 MJ/(m³ K). In displacements as large as classical thermal motion's, the cubic forces are 30% of the harmonic ones. The strongest bonds set that figure, which says little of a loosely held atom. Over all the modes, most of which carry little heat, the phonons' widths are on average 4.6% of their frequencies, and would be 2.8% without four-phonon scattering. Four-phonon collisions make 23% of the scattering of those that carry the heat.", "Half of the heat is carried by phonons below 62 cm⁻¹, and nine tenths below 143, in a spectrum that reaches 694 and whose widest gap runs from 421 to 580. Half is carried by free paths of over 7.6 nm, in modes that hold 3.2% of the heat capacity. Half is carried by phonons that are faster than 2.1 km/s, and half by those that live longer than 3.4 ps. These medians follow whichever modes still carry the heat, so more scattering can raise them.", "By frequency, in steps of 25 cm⁻¹ from zero, the shares of the heat are 12, 25, 23, 18, 9, 4, 1, 3 and 0%, with 5% above 225. By branch, counted from the lowest at each wavevector, the first 6 carry 21, 21, 20, 13, 11 and 1%, and the other 12 together 13%.", "These are the 8 modes with the largest shares of the heat on this mesh of 2,025 wavevectors, each with its number of equivalent wavevectors, its frequency, speed and lifetime, and their joint share: branch 2 at q = (1/15, 0, 1/3), ×6, 18 cm⁻¹, 2.5 km/s, 53 ps, 2.8%; branch 1 at q = (1/15, 0, 1/3), ×6, 15 cm⁻¹, 2.0 km/s, 75 ps, 2.6%; branch 3 at q = (1/15, 0, 0), ×6, 30 cm⁻¹, 4.6 km/s, 11 ps, 2.4%; branch 3 at q = (0, 1/15, 1/3), ×6, 33 cm⁻¹, 4.2 km/s, 13 ps, 2.0%; branch 2 at q = (0, 1/15, 2/3), ×6, 25 cm⁻¹, 2.6 km/s, 32 ps, 1.4%; branch 2 at q = (1/15, 0, 0), ×6, 15 cm⁻¹, 2.3 km/s, 24 ps, 1.3%; branch 1 at q = (1/15, 1/15, 1/3), ×12, 25 cm⁻¹, 2.3 km/s, 19 ps, 1.3%; branch 1 at q = (1/15, 0, 2/3), ×6, 20 cm⁻¹, 1.9 km/s, 48 ps, 1.1%. The modes nearest Γ also stand for the longer waves that the mesh misses, so their shares, and those of the lowest frequencies, depend on the mesh. The four-phonon rates are sampled at random, so the lifetime and share of a mode that is scattered mostly that way can be far off.", "It would be 41% higher without four-phonon scattering, the same with one isotope of each element, and 2% lower by relaxation times, which treat every collision as resisting the flow. Tunnelling between modes gives 8% of it, or 0.17 W/(m K), which is left out of the shares of the heat above. Our own correction for the longest sound waves, which phono3py's mesh samples poorly, gives 6% of the conductivity. In grains of 100 nm, whose walls scatter every phonon, it is 1.82 W/(m K), or 85% as much. That includes 0.17 W/(m K) of tunnelling, which was calculated again with the walls' scattering added to the modes' widths. Of the heat in those grains, tunnelling aside, half is carried below 69 cm⁻¹ and nine tenths below 154, and the lowest three branches carry 56%. With tunnelling, the conductivity within such a grain is 1.94 W/(m K) along a, 1.94 along b and 1.58 along c. Tunnelling isn't calculated again for the mean values without four-phonon scattering and with one isotope of each element, but is held at 0.17 W/(m K).", "By the fitted force constants, the lowest optical mode at Γ is 59 cm⁻¹, moving the atoms mostly perpendicular to c, with 85% of its kinetic energy on Sr and 15% on O; and the lowest mode of the waves that double the cell, at q = (0, 0, 3/2), is 34 cm⁻¹, moving the atoms mostly perpendicular to c, with 71% of its kinetic energy on Sr, 16% on Cl and 13% on O. Under 40 cm⁻¹ the fit can be off by tens of cm⁻¹, and can hide a weak instability. A mode can be low because its atoms are heavy, so these shares needn't show which atom is held most loosely.", "At 600 K its phonons are strongly damped. Heat then also shifts their frequencies, which is left out, and can change the value by a third or more.", "A separate calculation of its harmonic spectrum, by frozen waves, found no imaginary mode at its own wavevectors.", "The remaining notes are on the crystal's structure and ground state.", "The crystal's relaxation began in space group P3_121 with 18 atoms in the primitive cell, and ended within 0.03 Å of the higher symmetry of space group R-3m."]}, "run_times": {"this_property": ["Drawing of randomly displaced supercells: 1 s on 4 vCPUs (AMD EPYC).", "r²SCAN single point, 123 runs: from 4 s (18 atoms, 2×2×2 k-mesh) to 50 s (30 atoms, 6 k-points) on 4 vCPUs, summing to 31 min.", "r²SCAN single point, 3 runs (30 atoms): from 3 s (2×2×2 k-mesh) to 3 s (6 k-points) on one H100 GPU, summing to 8 s.", "r²SCAN single point, 2 runs (30 atoms): 10 s (6 k-points) and 12 s (2×2×2 k-mesh) on 16 vCPUs (AMD EPYC).", "r²SCAN DFPT permittivity and Born charges with their ground state (6 atoms, 121 k-points, further k-points of its own for the field's response): 7 s on 4 vCPUs (AMD EPYC 9R45).", "phono3py and FourPhonon, phonon Boltzmann transport with three-phonon scattering and randomly sampled four-phonon processes, after a fit of force constants to given forces (6 atoms, 2,025 three-phonon q-points): 2.7 min on 16 vCPUs (AMD EPYC).", "Together these used 2.9 vCPU-hours and 8 s of an H100."]}}